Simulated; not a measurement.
{"fragment": "Rh(C2H5)Cl2", "formula": "RhC2H5Cl2", "face": "RhAl(110)", "about": "Part of a network of reactions for the thermal atomic layer deposition of RhAl on itself. The slab was cut from the crystal at rev-vdW-DF2's lattice (a = 2.990 Å), and is 6.4 Å thick, with its lowest 50% of atoms held and Al and Rh outermost. In rev-vdW-DF2 it had the lowest surface energy of 8 endings of 5 low-index faces that aren't polar, each in its smallest cell, at chemical potentials midway between those of the film's equilibria with its two neighbouring solids. In rev-vdW-DF2's tests of this slab with Cl, CO and an adatom, a finer k-mesh than the energies' moved an energy of adsorption by up to 0.04 eV (2.3%), a wider cell (where the site was the same) by 0.009 eV (0.5%), and more held layers by 0.06 eV (3.7%), where the percentages are of those energies' mean size.", "method": "Plane-wave PAW DFT. rev-vdW-DF2 made the structures and vibrations, from starts that learned potentials proposed, and r²SCAN+rVV10, optB88-vdW and RPBE are single points on those structures. optB88-vdW is close kin to rev-vdW-DF2, so their agreement shows little, and RPBE has no dispersion, so it binds large fragments too weakly. A star marks what is adsorbed. Each fragment is alone in its cell on a clean face, where a film that grows is crowded and rough. Energies are electronic, with no zero-point energy unless they say so. The slab is Al32Rh32, with its lowest 32 atoms held, in a cell of 1.01 nm² by 25 Å, with a dipole correction. Its k-mesh is 2×2 shifted for structures and 3×3 for energies, which are extrapolated from a Gaussian smearing of 0.2 eV. Each energy had a search for lower electronic states. rev-vdW-DF2's also tested for a magnet, and the other methods have spin only where it found one. Free molecules and solids were relaxed in rev-vdW-DF2 too, in cells and meshes of their own, and each method has one cutoff for them and the slab. Atoms count as bonded within 1.22 times the sum of their covalent radii plus 0.1 Å, and hollows of different stacking aren't told apart. Wavenumbers are with the slab held still, so by the reduced mass the stretch of a bond to one of its atoms is too low, by up to about half where that atom is much the lighter.", "search": "The learned potential PET-MAD relaxed 112 starts, which were made by docking it at random sites. It then tried 96 changes to the lowest. Another learned potential relaxed 144 more starts. DFT relaxed 5 of the proposed structures.", "known_errors": ["Against 9 binding energies of H, O and small molecules on Ru, Rh and Ir, derived from measurements, the mean absolute error was 0.33 eV (29% of the mean size) in rev-vdW-DF2, 0.49 (43%) in r²SCAN+rVV10, 0.33 (29%) in optB88-vdW and 0.29 (25%) in RPBE. In rev-vdW-DF2, all of them were too strong. RPBE's error is mostly that of NH₃ and two alkanes, which it binds too weakly or not at all. In rev-vdW-DF2, 7 differences between them of over 0.2 eV (0.61 on average) were 25% off, and 100% had the right sign. So rev-vdW-DF2 missed our pass mark (0.2 eV and 25%, with differences under 50% off and 85% right in sign). Trends between faces are barely tested. No measured case had a halogen, a precursor or a large ligand, or was on Mo or a compound.", "In all 26 whole reactions that were checked against tabulated enthalpies (of metal halides, carbonyls and RuO₄), all four methods put the way from the gaseous precursor to the film too far uphill, by a mean 1.6 to 1.9 eV a molecule (47% to 57% of the mean size). Their spread doesn't show this error, and how it's shared among the steps is unknown.", "A random 75 early fragments were searched again, about three times as hard and from another seed. In rev-vdW-DF2 that found a state over 0.1 eV lower (3% of a mean formation energy) in 6 of them, by at most 0.8 eV. The larger ones among them had had about 50 to 65 starts on PET-MAD, where later ones have 112."], "first_starts_that_became_something_else_on_PET-MAD": {"Rh(C2H5)Cl* + Cl*": 42, "Rh(C2H5)* + 2 Cl*": 4}, "formation_energy_eV": {"reaction": "Rh(solid) + 2 CH4(g) + 2 HCl(g) → Rh(C2H5)Cl2* + 2.5 H2(g)", "rev-vdW-DF2": -0.3, "r²SCAN+rVV10": -0.41, "optB88-vdW": -0.45, "RPBE": 1.0, "range": "1.45 eV, 269% of their mean size (0.15 eV without RPBE)", "signs": "differ, but only by RPBE's"}, "in_rev-vdW-DF2": {"bonded": "Rh to 2 Al and 2 Rh; Cl to 1 Rh (×2)", "bonds_to_the_slab_Å": {"Rh1–Al(s)": [2.44, 2.51], "Rh1–Rh(s)": [2.9, 2.9], "Cl9–Rh(s)": [2.42], "Cl10–Rh(s)": [2.42]}, "own_bonds_Å": {"Rh1–C2": 2.12, "C2–C5": 1.51, "Rh1–Cl9": 2.38, "Rh1–Cl10": 2.38}, "bader_charge_e": -1.23, "bader_charges_e": {"Rh1": -0.34, "C2": -0.1, "C5": 0.02, "Cl9": -0.44, "Cl10": -0.44}, "work_function_eV": {"clean": 5.05, "with_it": 4.87}, "d_band_centre_of_the_bonded_atoms_when_clean_eV": -1.61, "largest_move_of_a_slab_atom_Å": 0.12, "wavenumbers_cm-1": "37 41 57 63 73 126 160 181 215 218 235 240 251 295 457 729 871 907 1001 1115 1190 1344 1420 1427 1437 2894 2970 2997 3008 3058", "poses_and_their_eV_above_it_on_the_structures_mesh": [["Rh to 2 Al and 2 Rh; Cl to 1 Rh (×2)", 0.0], ["Rh to 2 Al and 2 Rh; Cl to 1 Al and 1 Rh (×2)", 0.08], ["Rh to 2 Al and 2 Rh; Cl to 1 Al and 1 Rh; Cl to 2 Rh", 0.12], ["Rh to 2 Al and 2 Rh; Cl to 2 Rh; Cl to 1 Rh", 0.14]], "structure_Å": "Rh1 0.00 0.00 1.87; C2 0.24 0.34 3.95; H3 -0.76 0.47 4.37; H4 0.70 -0.56 4.37; C5 1.10 1.58 4.05; H6 2.09 1.43 3.59; H7 0.63 2.46 3.59; H8 1.27 1.82 5.12; Cl9 1.85 -1.45 2.27; Cl10 -1.98 1.26 2.27; Al(s) 0.89 1.26 -0.02; Al(s) -0.97 -1.38 0.02; Rh(s) -1.75 1.14 -0.14; Rh(s) 1.66 -1.27 -0.14"}, "run_times": ["a search for a fragment's poses with the learned potential PET-MAD (74 atoms): 603 s on 16 vCPUs (Intel Xeon).", "relaxations with a learned potential, and not DFT (74 atoms): 13 s on one shared H100.", "rev-vdW-DF2 relaxation of a slab, 6 runs (64 to 74 atoms): 21 to 523 s each on 16 vCPUs (AMD EPYC, Intel Xeon).", "rev-vdW-DF2 single point on a slab, with a search for lower electronic states, 4 runs (64 to 74 atoms): 12 to 416 s each on 16 vCPUs (AMD EPYC, Intel Xeon).", "r²SCAN+rVV10 single point on a slab, with a search for lower electronic states, 2 runs (64 to 74 atoms): 72 to 104 s each on 16 vCPUs (AMD EPYC).", "optB88-vdW single point on a slab, with a search for lower electronic states, 2 runs (64 to 74 atoms): 21 to 37 s each on 16 vCPUs (AMD EPYC).", "RPBE single point on a slab, with a search for lower electronic states, 2 runs (64 to 74 atoms): 18 to 59 s each on 16 vCPUs (AMD EPYC, Intel Xeon).", "rev-vdW-DF2 force constants of an adsorbate by finite differences in the DFT code, 2 runs (74 atoms): 306 to 711 s each on 16 vCPUs (AMD EPYC, Intel Xeon)."]}